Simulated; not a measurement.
{"formula": "Cd5(BO3)3Cl", "space_group": "Cm", "property": "relaxed structure and formation energy", "method": {"name": "r²SCAN", "program": "dft", "known_error": "On oxides and halides in our tests, it missed measured formation enthalpies by 0.07 eV per atom and volumes by 1% on average. Its competing phases and elements may have used any of our builds. Put on one zero, their energies agreed within 0.13 meV per atom in nine of ten, but about one magnetic run in fifty ended in another state."}, "notes": ["A learned potential took the relaxation's first steps, and DFT finished it. No distortion of lower symmetry was looked for, except any that an order of spins or orbitals brings, so the crystal may be unstable against one.", "The hull is built from a list of measured and predicted phases of these elements, in the same method. Most of those were relaxed by a learned potential and then loosely by DFT, which in a few left the potential's cell as it was.", "A label such as Cd1 counts that element's sites, in the structure's order.", "Our list of phases has no other structure of this formula, so none was compared.", "The gap of an oxide of Zn, Cd, In or tetravalent Sn in r²SCAN is often half the real one."], "structure": {"cell": {"a": 8.208, "b": 16.065, "c": 3.487, "beta": 99.17}, "sites": [["Cd", "2a", 0, 0, 0], ["Cd", "4b", 0.0722, 0.3716, 0.2532], ["Cd", "4b", 0.1982, 0.1755, 0.6018], ["B", "2a", 0.332, 0, 0.6603], ["B", "4b", 0.3796, 0.3012, 0.0217], ["O", "2a", 0.1619, 0, 0.564], ["O", "4b", 0.0181, 0.1479, 0.0365], ["O", "4b", 0.2271, 0.3202, 0.8112], ["O", "4b", 0.3892, 0.2278, 0.2287], ["O", "4b", 0.4101, 0.076, 0.7047], ["Cl", "2a", 0.7615, 0, 0.3975]], "relaxed_in": "r²SCAN", "before_relaxation": {"source": "a measured one from the Crystallography Open Database", "space_group": "Cm", "cell": {"a": 8.172, "b": 16.061, "c": 3.474, "beta": 99.29}, "sites": [["Cd", "2a", 0, 0, 0], ["Cd", "4b", 0.0721, 0.3719, 0.2553], ["Cd", "4b", 0.1974, 0.1756, 0.5977], ["B", "2a", 0.3332, 0, 0.6641], ["B", "4b", 0.3794, 0.3012, 0.0239], ["O", "2a", 0.1617, 0, 0.5619], ["O", "4b", 0.0198, 0.1476, 0.0355], ["O", "4b", 0.227, 0.3204, 0.8119], ["O", "4b", 0.3918, 0.2283, 0.2309], ["O", "4b", 0.4116, 0.0756, 0.7068], ["Cl", "2a", 0.7619, 0, 0.3943]]}}, "values": {"formation_energy_eV_per_atom": -1.872, "energy_above_hull_meV_per_atom": 4, "cohesive_energy_eV_per_atom": 4.69, "band_gap_eV": 2.44, "gap_is_direct": false, "least_direct_gap_eV": 2.53, "density_g_per_cm3": 5.66, "volume_Å3_per_atom": 12.61, "magnetic_order": "none", "dimensions_of_bonding": 3, "is_polar": true, "nearest_neighbours_Å": {"B–O": 1.38, "Cd–O": 2.17, "Cd–Cl": 2.57}, "neighbours": {"Cd1": "4 O (1 at 2.17, 1 at 2.19 and 2 at 2.38 Å) and 2 Cl at 2.57 and 2.63 Å [CdO₄Cl₂ octahedron, angles 84 to 106°]", "Cd2": "5 O at 2.18 to 2.37 Å and 1 Cl at 2.58 Å [CdO₅Cl octahedron, angles 80 to 99°]", "Cd3": "7 O at 2.31 to 2.84 Å [1 more O at 3.08 Å]", "B1 and B2": "3 O at 1.38 to 1.39 Å", "O1": "1 B at 1.38 Å and 4 Cd (1 at 2.17, 1 at 2.19 and 2 at 2.84 Å)", "O2, O3, O4 and O5": "1 B at 1.38 to 1.39 Å and 3 Cd at 2.18 to 2.62 Å", "Cl": "4 Cd (1 at 2.57, 2 at 2.58 and 1 at 2.63 Å)"}, "shortest_distances_of_other_pairs_Å": {"Cd–B": 2.78, "Cd–Cd": 3.47}, "lowest_mixture_of_other_formulas": [{"formula": "Cd3(BO3)2", "space_group": "Pnnm", "share_of_atoms": 0.917, "formation_energy_eV_per_atom": -1.921, "structure_is_from": "the Materials Project"}, {"formula": "CdCl2", "space_group": "R-3m", "share_of_atoms": 0.083, "formation_energy_eV_per_atom": -1.378, "structure_is_from": "the Materials Project"}], "energy_above_that_mixture_meV_per_atom": 4}, "measured": ["Measured at an unlisted temperature: a = 8.172 Å, b = 16.061 Å, c = 3.474 Å and β = 99.29° (Song et al., Dalton Transactions, 2017; COD 7044059). The relaxed volume is 0.9% larger. In the measured cell, the relaxed fractional coordinates put every atom within 0.02 Å of its measured place.", "Measured: volume 12.50 Å³/atom (296 K, diffraction)."], "notes_on_the_results": {"notes": ["Through its 4 O and 2 Cl, Cd1 shares edges with 6 Cd, and corners with 4 Cd (Cd–Cl–Cd 112 to 120°) and 4 B. Through its 5 O and 1 Cl, Cd2 shares edges with 4 Cd, and corners with 5 Cd (Cd–O/Cl–Cd 94 to 120°) and 5 B. Through its 7 O, Cd3 shares edges with 6 Cd and 2 B, and corners with 3 Cd and 3 B. Through its 3 O, B1 shares edges with 2 Cd, and corners with 6 Cd. Through its 3 O, B2 shares an edge with 1 Cd, and corners with 7 Cd.", "The formation energy is relative to hcp Cd, α-rhombohedral B, O₂ molecules and Cl₂ molecules.", "The relaxed crystal is itself among the listed phases, and the Materials Project or the COD lists a sample in its space group.", "No moments survive from a start with parallel spins.", "The band gap is indirect, from the zone-boundary point k = (0, 0, 0.5) to Γ. The least direct gap lies at Γ. Here k is in the reciprocal axes of the conventional cell."]}, "run_times": {"relaxation_and_ground_state": ["r²SCAN single point (18 atoms, 48 k-points, spin-polarised): 27 s on 4 vCPUs (AMD EPYC).", "r²SCAN single point (18 atoms, 180 k-points): 13 s on 16 vCPUs (AMD EPYC).", "r²SCAN relaxation (18 atoms, 48 k-points, 5 steps): 13 s on 16 vCPUs (AMD EPYC).", "r²SCAN single point with band energies (18 atoms, 48 k-points, bands at 94 k-points): 14 s on 16 vCPUs (AMD EPYC).", "r²SCAN single point with band energies (18 atoms, 48 k-points, bands at 10 k-points): 19 s on 4 vCPUs (AMD EPYC).", "Together these used 14 vCPU-minutes."]}}